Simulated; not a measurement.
{"formula": "LaPdBi", "space_group": "F-43m", "property": "large polarons", "method": {"name": "r²SCAN+rVV10, by Fröhlich's model and Feynman's solution of it, from the band masses, the Born charges and the vibrations at Γ, with the response to a field in r²SCAN", "program": "dft", "known_error": "In our tests on six simple semiconductors and halides, the electrons' coupling lay within 20% of the value that follows from measurements in five (listed by Devreese, arXiv:cond-mat/0004497) and was half of it in CuCl (whose measured phonon we took from memory), and holes, edges of d or f bands and compounds of Pb, Bi or Po weren't tested."}, "notes": ["Spin–orbit coupling is left out. Where an edge is made of the levels of Bi, other than s levels, it can change that carrier's mass severalfold, and the other values change with the mass.", "Masses are in electron masses, at the polar phonons' energy from each band edge, and α is the Fröhlich coupling. The model leaves out short-range forces, which can trap a carrier whatever its α.", "Here k is in the reciprocal vectors of the cell that is given.", "The remaining notes are on the crystal's structure and ground state.", "The ground state's two gaps alone don't show whether spin–orbit coupling has inverted the bands.", "Without spin–orbit coupling, the gap in r²SCAN+rVV10 of a compound of Pb, Bi or Po can be far wider than the real one, as it is in PbTe and Bi₂Te₃.", "With spin–orbit coupling a gap in r²SCAN+rVV10 is usually too narrow, unless the bands are inverted, so it needn't be nearer the real one than the gap without."], "caution": "Some of these results are doubtful; see the notes after them.", "structure": {"cell": {"a": 6.888}, "sites": [["La", "4a", 0, 0, 0], ["Pd", "4c", 0.25, 0.25, 0.25], ["Bi", "4b", 0.5, 0.5, 0.5]], "relaxed_in": "r²SCAN+rVV10", "starting_structure": "a calculated one from the Materials Project"}, "values": {"electron_frohlich_coupling": 0.116, "electron_polaron_binding_meV": 2.0, "electron_polaron_mass_m_e": 0.43, "hole_frohlich_coupling": 0.076, "hole_polaron_binding_meV": 1.3, "hole_polaron_mass_m_e": 0.24, "mean_longitudinal_polar_phonon_meV": 17}, "ground_state": {"method": "r²SCAN+rVV10", "program": "dft", "energy_above_hull_meV_per_atom": 0, "magnetic_order": "none"}, "notes_on_the_results": {"notes": ["ε∞ is 19.02 and ε₀ is 21.4, and 1/ε∞ − 1/ε₀, as a mean over directions, is 0.00585. The longitudinal polar modes that screen most lie at about 17 meV.", "Electrons, at a point near k = (0.75, 0, 0): the conductivity mass is 0.42, and α uses ⟨√m⟩² = 0.49. Summed over the polar modes, α is 0.12, and with a mean phonon of 17 meV the length √(ħ/2mω) is 21.3 Å. The polaron is bound by 2.0 meV, and its mass is 0.43. With the band's anisotropy, the coupling is taken to add to the polaron's mass as α = 0.14 would in a round band. By direction and band, the masses run from about 0.28 to 2.2 or more, so one mass stands for them only roughly. At 0.23 Å⁻¹ from this edge the band is still within 0.02 eV of it, where even the heaviest fitted mass would put it 0.09 eV away. So the band is flatter along that way than the model takes it to be, or has another valley there, and these carriers' values are rough.", "Holes, at Γ: the conductivity mass is 0.24, and α uses ⟨√m⟩² = 0.21, over 3 bands. Summed over the polar modes, α is 0.08, and with a mean phonon of 17 meV the length √(ħ/2mω) is 32.3 Å. The polaron is bound by 1.3 meV, and its mass is 0.24. By direction and band, the masses run from about 0.053 to 0.67 or more, so one mass stands for them only roughly.", "With so narrow a calculated gap, ε∞ and a light band's mass can be far off, and the polarons' values with them.", "Spin–orbit coupling more than halves the gap in r²SCAN+rVV10, so these values, which leave it out, may be far off."]}, "run_times": {"this_property": ["r²SCAN+rVV10 finite-difference Γ-point phonons with their ground state (3 atoms, 8×8×8 k-mesh): 30 s on 4 vCPUs (AMD EPYC).", "r²SCAN DFPT permittivity and Born charges with their ground state (3 atoms, 8×8×8 k-mesh, 12×12×12 k-mesh for the density and further k-points of its own for the field's response): 72 s on 4 vCPUs (AMD EPYC).", "r²SCAN+rVV10 single point with band energies, 2 runs (3 atoms, 7×7×7 k-mesh): 6 s (bands at 49 k-points) and 7 s (bands at 50 k-points) on 4 vCPUs (AMD EPYC).", "Together these used 7.7 vCPU-minutes."]}}